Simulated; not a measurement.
{"film": "amorphous SiOₓ with x = 1.75", "gas": "NH₃", "method": "Plane-wave PAW DFT in VASP 6.6.1, at Γ, in fixed periodic cells with one neutral molecule or atom of the gas. The learned potential PET-MAD-S 1.6, with D3, proposed the sites and paths, and chose the optimiser's steps. Any structure here was then relaxed on r²SCAN+rVV10's own forces, with a cutoff of 400 eV and VASP's standard PAW datasets for most non-metals. Those settings also gave the vibrations, and leave multiple bonds such as N₂'s about 1% too long. Energies are single points at those structures, with more accurate datasets and a cutoff of 600 eV, in r²SCAN+rVV10, rev-vdW-DF2, PBE0-D3(BJ) and r²SCAN. The last lacks long-range dispersion, and any of them may prefer another site or path than the first's. Spin is assumed to be absent. Energies have no zero-point or thermal term, unless they say so.", "cells": "The film is modelled by 5 periodic cells, with no surface, which were chosen from 12 for a low energy and a wide gap. Each was built from chosen groups, with no dangling bond, by Wooten, Winer and Weaire's bond switching on our own rough springs, at a chosen 2.2 g/cm³, so its chemistry is assumed, and a deposited film has more defects. The learned potential PET-MAD-S 1.6 then relaxed each, with or without a brief anneal, and kept whichever of 30 or more local disturbances lowered it, and r²SCAN+rVV10 relaxed it to zero stress. This case tried 5 of them, with their atoms relaxed again in VASP.", "check_against_measurements": "This case has no verdict of its own. r²SCAN+rVV10's medians, with zero-point energy, were compared with measurements by marks that were set beforehand. Plain, melt-quenched amorphous SiO₂ passes, against silica glass. For He, Ne, H₂, O₂, Ar and N₂ the barriers to diffusion are off by 0.11 eV (14%) on average, and the permeabilities, at 200 to 1,000 °C, by a factor of 5. With Kr too, the permeabilities' activation energies are off by 0.16 eV (19%). Ar's barriers are too high, and O₂'s and N₂'s too low. SiO₂ of ordinary density that was built by bond switching is too open: its permeabilities are about 30 times too high, and their activation energies just miss their mark of 25%. A looser set of four barriers to diffusion, whose real films may differ from these cells, is off by 44%, and misses its mark of 35%. He's in amorphous ZrSiO₄ is within 1%, and water's is too low by under 10% in SiO₂ and by about a quarter in porous SiCOH, but H₂'s in hydrogenated carbon is six times too high. Against membranes that probably have pores or defects, with no mark, the activation energies of He and H₂ in SiC:H are six to eight times too high, and in the most methylated SiCOH, He's is about 20% too high and CO₂'s a third of the measured one. So a deposited film may pass a gas far more easily than these cells do.", "known_errors": "These are of the barrier to permeation in r²SCAN+rVV10, with percentages of the values' mean size. A case's cells scatter by 0.42 eV (37%) on average, as a standard deviation, so a median of five is itself rough. In cells of 22 films, nearly all of light elements, eight k-points or single points in a second code (our DFT code) each moved it by under 0.01 eV (under 1%) on average. Relaxing at the final settings moved it by 0.02 eV (1%), mostly through one cell that fell by a fifth. In the learned potential, eight copies of the cell with one molecule lowered it by 0.04 eV (3%) on average, and by up to 0.12 eV, in the 20 that converged. A harder search from another seed gave the same value, to 0.03 eV, in 24 of 28 cells, a lower one in two, a higher one in one, and no path in one. ", "film_alone": {"atoms_in_a_cell": {"Si": 40, "O": 70}, "density_g_per_cm3": 2.25, "median_gap_at_Γ_eV": {"r²SCAN+rVV10": 4.66, "rev-vdW-DF2": 4.25, "PBE0-D3(BJ)": 6.37, "r²SCAN": 4.71}}, "definitions": "A cell's path is the lowest that was found on which the gas can go on without end, in any one direction, through the periodic film. A window is a narrow place between two voids, and a top is a maximum of the energy along a path. The barrier to permeation is the highest top's energy minus the free gas's, and is negative where the whole path lies below that. The barrier to diffusion is that top's energy minus the cell's lowest site's, for a gas that has come to equilibrium among the sites. The gas has to stay whole, with no new covalent bond, though it may bind to a metal's ion, and H₂O, NH₃, HF and H₂ to any cation. Nothing here includes pinholes, cracks, grain boundaries, pores wider than a cell or transport after a reaction, any of which can carry far more in a real film. The potential searched the windows, dropping any hop in which the gas reacts, and it alone shows that a path joins up. DFT converged those of its tops that could be the highest, and their rivals, and then relaxed to both sides of the highest. A ring is a loop of the film's bonds at that top. The gas is followed in straight lines from the top to the minima on both sides, and may cross the smallest ring well before or after the top, which counts only if that ring is still whole. A larger ring is also named if one was found around the gas at the top. A top's lowest vibration is taken for the one along the path, and is left out. The gas's vibrations are harmonic, with the film held. One whose force constant is negative or under 0.05 eV/Å² is listed as soft, and is raised to that wherever it's used. The film's strain energy is that of its atoms as they stand, with the gas taken away, minus the relaxed film's. Two of the film's atoms count as bonded up to 0.33 Å beyond their covalent radii's sum, but not a metal to a metal, Si or Ge, nor two cations that only share an edge. A bond is listed as broken or made only if their distance also changes by more than 0.5 Å.", "cells_with_a_value": 5, "doubts": ["Some of these results are doubtful; see the notes after them."], "median_barrier_to_permeation_eV": {"r²SCAN+rVV10": 0.42, "rev-vdW-DF2": 0.53, "PBE0-D3(BJ)": 0.42, "r²SCAN": 0.66}, "methods_with_dispersion_agree_on_that": {"on_the_sign": true, "spread_eV": 0.11, "as_a_percent_of_r²SCAN+rVV10's": 26}, "median_barrier_to_diffusion_eV": {"r²SCAN+rVV10": 1.11, "rev-vdW-DF2": 1.16, "PBE0-D3(BJ)": 1.07, "r²SCAN": 1.1}, "r²SCAN+rVV10's_medians_with_the_gas's_zero-point_energy_eV": {"permeation": 0.58, "diffusion": 1.15}, "rough_permeability": {"about": "By transition-state theory at each cell's highest top alone: (kT/h) × (q_top/q_gas) × exp(−E/kT) × L²/(3V) ÷ RT. E is the barrier to permeation with no zero-point energy, L the path's repeat and V the cell's volume. q_top is the partition function of the gas's vibrations there, less the lowest, and q_gas the free ideal gas's in a unit volume, both from the bottoms of their wells. Every method takes r²SCAN+rVV10's vibrations. For a dilute gas, the flux through a film is this times the difference in pressure, divided by the thickness. It leaves out other paths and tops, tunnelling, the film's own motion and any change in the film on heating. It's therefore uncertain by a power of ten at best, and by many where the barrier is high, the film is cold or the cells differ. At 25 °C the median cell's lowest site would be half full at about 1e3 Pa, above which the gas isn't dilute and this may not hold.", "median_log10_of_mol_per_m_s_Pa": {"25 °C": {"r²SCAN+rVV10": -25.3, "rev-vdW-DF2": -26.6, "PBE0-D3(BJ)": -25.3, "r²SCAN": -29.4}, "200 °C": {"r²SCAN+rVV10": -21.9, "rev-vdW-DF2": -22.6, "PBE0-D3(BJ)": -21.9, "r²SCAN": -24.5}, "400 °C": {"r²SCAN+rVV10": -20.1, "rev-vdW-DF2": -20.5, "PBE0-D3(BJ)": -20.1, "r²SCAN": -22.0}, "900 °C": {"r²SCAN+rVV10": -18.1, "rev-vdW-DF2": -18.3, "PBE0-D3(BJ)": -18.2, "r²SCAN": -19.2}}, "r²SCAN+rVV10's_in_each_cell": {"25 °C": [-25.8, -20.5, -25.3, -21.7, -27.2], "200 °C": [-22.1, -18.5, -21.9, -19.3, -22.9], "400 °C": [-20.2, -17.4, -20.1, -18.1, -20.6], "900 °C": [-18.1, -16.2, -18.2, -16.6, -18.2]}}, "by_cell": {"cell 1": {"search": "The potential tried 72 windows and relaxed 97 hops among 71 sites, in 51,448 force calls. The path repeats after 11.7 Å. DFT was run at 3 of its 7 tops, and at 1 of rival paths.", "highest_top": {"energy_above_the_free_gas_eV": {"r²SCAN+rVV10": 0.49, "rev-vdW-DF2": 0.53, "PBE0-D3(BJ)": 0.56, "r²SCAN": 0.75}, "r²SCAN+rVV10": {"it_is": "a converged saddle", "zero-point_energy_above_the_free_gas's_eV": 0.13, "gas's_wavenumbers_per_cm": [210, 260, 340, 560, 700, 1210, 1630, 1640, 3420, 3530, 3550], "gas's_bonds_Å": [1.018, 1.021, 1.022], "nearest_contacts_Å": "H···O 2.09, H···O 2.21, N···Si 2.37, N···O 2.49, H···O 2.51, H···O 2.54", "gas's_Bader_charge": 0.07, "from_its_centre_to_the_untouched_film's_nearest_atom_Å": 1.86, "film's_largest_move_Å": "O 0.68", "film's_strain_energy_eV": 1.4, "film's_bonds_changed": "none", "gas's_atoms_from_its_centre_Å": "N 0.04 -0.04 0.03; H -0.55 0.48 0.68; H 0.57 0.64 -0.50; H -0.56 -0.53 -0.63", "film's_atoms_within_4_Å_of_that_centre": "Si 1.48 -1.44 1.30; O 1.72 0.10 1.87; O 0.51 -2.55 0.49; O 0.38 -0.74 -2.62; O -1.81 -2.21 -0.66; O 0.74 2.60 1.53; Si 2.05 1.65 1.67; Si -1.01 -3.06 0.46; O 0.75 1.78 -2.73; O 2.93 -1.76 0.61; Si -0.07 0.59 -3.45; O 2.98 1.90 0.34; O -1.78 2.49 1.96; O -1.71 -2.81 1.90; O 1.41 -2.23 2.75; O -1.67 0.80 -3.37; Si 1.18 -2.04 -3.17; O -3.42 -0.60 -1.91"}}, "barrier_to_diffusion_eV": {"r²SCAN+rVV10": 1.23, "rev-vdW-DF2": 1.21, "PBE0-D3(BJ)": 1.29, "r²SCAN": 1.25}, "the_step_across_that_top_in_r²SCAN+rVV10": {"gas's_move_Å": 2.1, "film's_largest_move_Å": 0.7, "smallest_ring_found_that_the_gas_passes_through": "Si₁₀O₉", "top_above_the_minima_on_its_two_sides,_at_the_relaxations'_settings_eV": [0.84, 0.07]}}, "cell 2": {"search": "The potential tried 71 windows and relaxed 52 hops among 60 sites, in 31,738 force calls. The path repeats after 11.9 Å. DFT was run at 2 of its 14 tops, and at 2 of rival paths.", "highest_top": {"energy_above_the_free_gas_eV": {"r²SCAN+rVV10": 0.23, "rev-vdW-DF2": 0.37, "PBE0-D3(BJ)": 0.26, "r²SCAN": 0.45}, "r²SCAN+rVV10": {"it_is": "a converged saddle", "zero-point_energy_above_the_free_gas's_eV": 0.09, "gas's_wavenumbers_per_cm": [170, 200, 300, 320, 370, 1070, 1640, 1660, 3470, 3590, 3620], "gas's_bonds_Å": [1.015, 1.015, 1.018], "nearest_contacts_Å": "H···O 1.98, H···O 2.32, H···O 2.47, H···O 2.50, H···O 2.64, H···Si 2.82", "gas's_Bader_charge": 0.02, "from_its_centre_to_the_untouched_film's_nearest_atom_Å": 2.39, "film's_largest_move_Å": "O 0.36", "film's_strain_energy_eV": 0.31, "film's_bonds_changed": "none", "gas's_atoms_from_its_centre_Å": "N 0.06 0.00 0.03; H -0.47 0.87 0.14; H 0.09 -0.20 -0.97; H -0.49 -0.73 0.46", "film's_atoms_within_4_Å_of_that_centre": "O 0.20 0.66 2.54; O 1.96 1.78 0.65; O 0.20 -1.48 -2.48; O -1.88 -2.07 -0.83; Si 1.69 1.14 2.11; O -2.42 -1.53 1.78; O 2.76 1.06 -1.66; Si -1.07 -2.46 -2.19; Si 2.62 2.33 -0.70; O 2.59 -0.16 2.56; Si -2.91 -2.34 0.42; Si -1.01 0.99 3.53; O 3.32 -1.58 -1.22"}}, "barrier_to_diffusion_eV": {"r²SCAN+rVV10": 0.88, "rev-vdW-DF2": 0.94, "PBE0-D3(BJ)": 0.89, "r²SCAN": 0.87}, "the_step_across_that_top_in_r²SCAN+rVV10": {"gas's_move_Å": 3.5, "film's_largest_move_Å": 0.4, "smallest_ring_found_that_the_gas_passes_through": "Si₈O₇", "top_above_the_minima_on_its_two_sides,_at_the_relaxations'_settings_eV": [0.59, 0.9]}}, "cell 3": {"search": "The potential tried 71 windows and relaxed 12 hops among 50 sites, in 17,884 force calls. The path repeats after 11.8 Å. DFT was run at 1 of its 11 tops, and at 0 of rival paths.", "highest_top": {"energy_above_the_free_gas_eV": {"r²SCAN+rVV10": 0.42, "rev-vdW-DF2": 0.54, "PBE0-D3(BJ)": 0.42, "r²SCAN": 0.66}, "r²SCAN+rVV10": {"it_is": "a converged saddle", "zero-point_energy_above_the_free_gas's_eV": 0.16, "gas's_wavenumbers_per_cm": [200, 320, 500, 740, 820, 1320, 1620, 1630, 3400, 3480, 3530], "gas's_bonds_Å": [1.019, 1.024, 1.024], "nearest_contacts_Å": "N···Si 1.93, H···O 2.12, H···O 2.15, H···O 2.20, H···O 2.27, N···O 2.42", "gas's_Bader_charge": 0.05, "from_its_centre_to_the_untouched_film's_nearest_atom_Å": 1.78, "film's_largest_move_Å": "O 0.81", "film's_strain_energy_eV": 2.27, "film's_bonds_changed": "none", "gas's_atoms_from_its_centre_Å": "N 0.01 -0.06 0.01; H -0.01 0.13 -0.99; H -0.89 0.25 0.38; H 0.75 0.51 0.43", "film's_atoms_within_4_Å_of_that_centre": "Si 0.30 -1.94 0.38; O 1.52 -1.26 1.37; O -1.20 -2.12 -0.44; O -0.43 1.91 -2.06; O 0.70 2.76 0.14; O -1.61 -0.40 -2.41; O 1.31 -2.69 -0.70; Si -2.06 -1.82 -1.74; Si -1.86 1.18 -2.42; O -0.21 -2.92 1.60; Si -0.20 3.22 -1.12; Si 1.37 2.89 1.59; O 2.58 1.82 1.67; O -2.93 1.61 -1.28; Si 3.11 -1.25 1.46; O 0.26 2.48 2.70; O 3.82 -0.57 0.14; O 1.46 -1.84 -3.13; Si 2.35 -2.48 -1.92"}}, "barrier_to_diffusion_eV": {"r²SCAN+rVV10": 1.11, "rev-vdW-DF2": 1.16, "PBE0-D3(BJ)": 1.07, "r²SCAN": 1.1}, "the_step_across_that_top_in_r²SCAN+rVV10": {"gas's_move_Å": 3.0, "film's_largest_move_Å": 0.5, "smallest_ring_found_that_the_gas_passes_through": "Si₇O₇", "top_above_the_minima_on_its_two_sides,_at_the_relaxations'_settings_eV": [0.76, 0.47]}}, "cell 4": {"search": "The potential tried 72 windows and relaxed 48 hops among 49 sites, in 34,715 force calls. The path repeats after 11.6 Å. DFT was run at 1 of its 6 tops, and at 4 of rival paths.", "highest_top": {"energy_above_the_free_gas_eV": {"r²SCAN+rVV10": 0.29, "rev-vdW-DF2": 0.38, "PBE0-D3(BJ)": 0.35, "r²SCAN": 0.54}, "r²SCAN+rVV10": {"it_is": "a converged saddle", "zero-point_energy_above_the_free_gas's_eV": 0.1, "gas's_wavenumbers_per_cm": [130, 260, 330, 360, 380, 1160, 1640, 1660, 3470, 3580, 3660], "gas's_bonds_Å": [1.01, 1.015, 1.021], "nearest_contacts_Å": "H···O 2.02, H···O 2.17, H···O 2.21, H···O 2.39, H···O 2.52, H···Si 2.56", "gas's_Bader_charge": 0.01, "from_its_centre_to_the_untouched_film's_nearest_atom_Å": 2.39, "film's_largest_move_Å": "O 0.32", "film's_strain_energy_eV": 0.37, "film's_bonds_changed": "none", "gas's_atoms_from_its_centre_Å": "N 0.03 0.06 0.03; H 0.31 -0.06 -0.94; H 0.28 -0.81 0.48; H -0.99 0.07 0.03", "film's_atoms_within_4_Å_of_that_centre": "O -0.21 2.22 -1.42; O -0.95 -2.62 0.24; O 0.28 -1.56 2.36; O 1.01 2.39 1.26; Si 0.06 2.90 0.04; O 2.72 0.60 -1.15; O -0.39 0.14 -2.99; Si 2.12 1.34 1.87; O -2.26 -1.40 -1.72; Si 1.41 -0.57 2.98; Si 0.11 1.70 -2.91; Si -0.60 -2.81 1.82; Si 3.47 0.35 0.26; Si -1.98 -0.28 -2.88; Si -1.89 -2.84 -1.06; O -1.43 3.22 0.68; O -2.66 1.12 -2.41; O 3.58 -1.26 0.49"}}, "barrier_to_diffusion_eV": {"r²SCAN+rVV10": 1.0, "rev-vdW-DF2": 1.08, "PBE0-D3(BJ)": 1.04, "r²SCAN": 1.03}, "the_step_across_that_top_in_r²SCAN+rVV10": {"gas's_move_Å": 4.7, "film's_largest_move_Å": 0.3, "smallest_ring_found_that_the_gas_passes_through": "Si₇O₆", "top_above_the_minima_on_its_two_sides,_at_the_relaxations'_settings_eV": [0.65, 1.0]}}, "cell 5": {"search": "The potential tried 74 windows and relaxed 103 hops among 69 sites, in 62,624 force calls. The path repeats after 11.8 Å. DFT was run at 2 of its 10 tops, and at 5 of rival paths.", "highest_top": {"energy_above_the_free_gas_eV": {"r²SCAN+rVV10": 0.6, "rev-vdW-DF2": 0.75, "PBE0-D3(BJ)": 0.65, "r²SCAN": 0.86}, "r²SCAN+rVV10": {"it_is": "a converged saddle", "zero-point_energy_above_the_free_gas's_eV": 0.11, "gas's_wavenumbers_per_cm": [170, 220, 340, 430, 520, 1090, 1630, 1660, 3490, 3610, 3630], "gas's_bonds_Å": [1.013, 1.015, 1.016], "nearest_contacts_Å": "H···O 2.26, H···O 2.30, H···O 2.32, H···O 2.43, H···O 2.43, H···O 2.44", "gas's_Bader_charge": 0.03, "from_its_centre_to_the_untouched_film's_nearest_atom_Å": 2.12, "film's_largest_move_Å": "O 0.59", "film's_strain_energy_eV": 0.63, "film's_bonds_changed": "none", "gas's_atoms_from_its_centre_Å": "N -0.05 0.03 -0.03; H 0.72 -0.05 -0.69; H 0.26 0.58 0.76; H -0.24 -0.91 0.32", "film's_atoms_within_4_Å_of_that_centre": "O -2.32 0.14 1.00; Si -2.45 0.97 -0.39; O 2.26 1.53 0.08; O -2.10 0.23 -1.79; O 0.62 2.08 -1.86; O -1.53 -2.24 -1.04; O -1.72 2.41 -0.52; O 2.80 -0.90 0.76; O 0.84 -2.51 1.50; Si 2.79 0.63 1.30; O 1.82 0.79 2.62; Si -2.15 -1.31 -2.21; Si 2.13 2.29 -1.33; Si -0.69 3.00 -1.62; Si -2.58 -0.95 2.16; O -1.54 -2.19 2.26; Si 2.42 -2.40 1.22; Si -0.48 -3.33 1.89; Si -0.92 -3.75 -0.98"}}, "barrier_to_diffusion_eV": {"r²SCAN+rVV10": 1.29, "rev-vdW-DF2": 1.42, "PBE0-D3(BJ)": 1.32, "r²SCAN": 1.33}, "the_step_across_that_top_in_r²SCAN+rVV10": {"gas's_move_Å": 2.6, "film's_largest_move_Å": 0.7, "smallest_ring_found_that_the_gas_passes_through": "Si₈O₈", "top_above_the_minima_on_its_two_sides,_at_the_relaxations'_settings_eV": [1.12, 0.1]}}}, "notes_on_the_results": {"doubts": ["The search in cell 1 stopped at its limit, so a lower path is more likely to have been missed there."]}, "run_times": ["r²SCAN+rVV10 relaxation and vibrations of the free gas, in VASP (4 atoms): 650 s on 16 vCPUs (Intel Xeon).", "single points in r²SCAN+rVV10, then rev-vdW-DF2, then r²SCAN, then PBE0-D3(BJ), in VASP, 16 runs (4 to 114 atoms): 165 to 2,036 s each on 16 vCPUs (AMD EPYC, Intel Xeon).", "r²SCAN+rVV10 relaxation of the film alone, in VASP, 10 runs (110 atoms): 211 to 570 s each on 16 vCPUs (AMD EPYC, Intel Xeon).", "the search for sites and paths with the learned potential PET-MAD-S 1.6, 5 runs (114 atoms): 2,252 to 10,581 s each on 16 vCPUs (AMD EPYC, Intel Xeon).", "r²SCAN+rVV10 relaxation of the gas at a site, in VASP, 20 runs (114 atoms): 181 to 621 s each on 16 vCPUs (AMD EPYC, Intel Xeon).", "r²SCAN+rVV10 search for the saddle at a top, in VASP, 21 runs (114 atoms): 343 to 868 s each on 16 vCPUs (AMD EPYC, Intel Xeon).", "r²SCAN+rVV10 relaxations from both sides of the highest top, in VASP, 5 runs (114 atoms): 1,183 to 2,192 s each on 16 vCPUs (AMD EPYC, Intel Xeon).", "single points in r²SCAN+rVV10, in VASP, 10 runs (110 atoms): 234 to 884 s each on 16 vCPUs (AMD EPYC, Intel Xeon).", "r²SCAN+rVV10 vibrations of the gas in the held film, in VASP, 10 runs (114 atoms): 1,345 to 2,015 s each on 16 vCPUs (AMD EPYC, Intel Xeon)."]}